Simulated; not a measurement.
{"formula": "Pd3Cu2Au8", "space_group": "P2/m", "property": "plasma frequency and Fermi velocity", "method": {"name": "r²SCAN", "program": "The DFT code and BoltzTraP2 26.3.1", "known_error": "In our tests on 28 metals, its plasma frequencies missed the measured ones by 13% in the median and were mostly too high, most of all in the magnets Fe and FeSn, at 1.7 and 2.6 times the measured."}, "notes": ["BoltzTraP2 interpolated the bands from 5280 irreducible k-points. The sums over the Fermi surface are at 300 K, without spin–orbit coupling. The plasma frequency is Drude's, unscreened. All electrons are taken to have one mean free path λ, which isn't calculated. Correlations that make electrons heavier are left out."], "values": {"plasma_frequency_eV": 5.19, "rms_fermi_velocity_1e5_m_per_s": 7.36, "resistivity_times_mean_free_path_1e-16_ohm_m2": 14.2, "lowest_plasma_frequency_eV": 4.82, "highest_plasma_frequency_eV": 5.57, "resistivity_times_mean_free_path_along_best_axis_1e-16_ohm_m2": 12.9, "resistivity_times_mean_free_path_along_worst_axis_1e-16_ohm_m2": 15.8}, "structure": {"cell": {"a": 6.404, "b": 4.039, "c": 8.449, "beta": 102.38}, "sites": [["Pd", "1a", 0, 0, 0], ["Pd", "2n", 0.2774, 0.5, 0.9224], ["Cu", "2m", 0.306, 0, 0.425], ["Au", "2m", 0.1087, 0, 0.6787], ["Au", "2m", 0.4368, 0, 0.1485], ["Au", "2n", 0.1522, 0.5, 0.2316], ["Au", "2n", 0.3916, 0.5, 0.6239]], "relaxed_in": "r²SCAN", "starting_structure": "a calculated one from the Alexandria database"}, "ground_state": {"method": "r²SCAN", "program": "dft", "energy_above_hull_meV_per_atom": 51, "magnetic_order": "none"}, "notes_on_the_results": {"notes": ["The plasma frequency is 5.57 eV at 4° from [101], 5.17 at 12° from [10−1] and 4.82 along b, with a root mean square of 5.19. On their own k-mesh, these sums have 0.31 states per eV and atom at the Fermi level.", "The resistivity times λ is 12.9 × 10⁻¹⁶ Ω m² at 23° from [101], 14.3 at 7° from [10−1] and 15.8 along b, with a harmonic mean of 14.2."]}, "run_times": {"this_property": ["r²SCAN single point with band energies, 18 runs (13 atoms, 240 k-points): from 20 s (bands at 660 k-points) to 46 s (bands at 698 k-points) on 16 vCPUs, summing to 9.6 min.", "BoltzTraP2, band interpolation and Boltzmann transport, 4 runs (13 atoms, 8 bands): from 11 s (99 irreducible k-points) to 32 s (1,944 irreducible k-points) on 4 vCPUs (AMD EPYC), summing to 67 s.", "BoltzTraP2, band interpolation and Boltzmann transport (13 atoms, 8 bands, 5,280 irreducible k-points): 91 s on 32 vCPUs (AMD EPYC).", "Together these used 3.4 vCPU-hours."]}}